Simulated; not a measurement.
{"formula": "Hf3NiRu2GaAl2", "space_group": "Amm2", "property": "relaxed structure and formation energy", "method": {"name": "r²SCAN", "program": "dft", "known_error": "On alloys and other crystals with few anions or none in our tests, it missed measured formation enthalpies by 0.05 eV per atom and volumes by 1.5% on average. Its competing phases and elements may have used any of our builds. Put on one zero, their energies agreed within 0.13 meV per atom in nine of ten, but about one magnetic run in fifty ended in another state."}, "notes": ["A learned potential took the relaxation's first steps, and DFT finished it. No distortion of lower symmetry was looked for, except any that an order of spins or orbitals brings, so the crystal may be unstable against one.", "The values with spin–orbit coupling rest on a further run, with no atom moved. All the others leave it out.", "The hull is built from a list of measured and predicted phases of these elements, in the same method. Most of those were relaxed by a learned potential and then loosely by DFT, which in a few left the potential's cell as it was.", "In our tests the cohesive energies of 22 transition metals missed by 0.4 eV per atom on average, and a compound carries its elements' errors in proportion.", "The states at the Fermi level are averaged over about 0.1 eV.", "A label such as Hf1 counts that element's sites, in the structure's order.", "Our list of phases has no other structure of this formula, so none was compared."], "structure": {"cell": {"a": 3.306, "b": 12.383, "c": 7.13}, "sites": [["Hf", "2a", 0, 0, 0], ["Hf", "4d", 0, 0.1975, 0.3947], ["Ni", "2a", 0, 0, 0.597], ["Ru", "4e", 0.5, 0.1689, 0.0933], ["Ga", "2b", 0.5, 0, 0.3421], ["Al", "4e", 0.5, 0.1249, 0.7233]], "relaxed_in": "r²SCAN", "before_relaxation": {"source": "a calculated one from the Open Quantum Materials Database", "space_group": "Amm2", "cell": {"a": 3.332, "b": 12.409, "c": 7.162}, "sites": [["Hf", "2a", 0, 0, 0], ["Hf", "4d", 0, 0.1983, 0.3946], ["Ni", "2a", 0, 0, 0.5976], ["Ru", "4e", 0.5, 0.1689, 0.093], ["Ga", "2b", 0.5, 0, 0.3411], ["Al", "4e", 0.5, 0.1255, 0.7235]]}}, "values": {"formation_energy_eV_per_atom": -0.68, "energy_above_hull_meV_per_atom": 60, "cohesive_energy_eV_per_atom": 5.83, "band_gap_eV": 0.0, "states_at_fermi_level_per_eV_per_atom": 0.54, "unenhanced_sommerfeld_coefficient_mJ_per_K2_per_mol_of_atoms": 1.28, "density_g_per_cm3": 10.47, "volume_Å3_per_atom": 16.22, "magnetic_order": "none", "formation_energy_with_spin_orbit_eV_per_atom": -0.683, "band_gap_with_spin_orbit_eV": 0.0, "states_at_fermi_level_with_spin_orbit_per_eV_per_atom": 0.54, "dimensions_of_bonding": 3, "is_polar": true, "nearest_neighbours_Å": {"Ni–Al": 2.44, "Ni–Ga": 2.46, "Ru–Al": 2.69, "Hf–Ru": 2.73}, "neighbours": {"Hf1": "4 Ru at 2.75 Å, 1 Ni at 2.87 Å, 2 Ga at 2.95 Å, 4 Al at 3.00 Å and 2 Hf at 3.31 Å", "Hf2": "4 Ru at 2.73 Å, 1 Ni at 2.84 Å, 2 Ga at 2.98 Å, 4 Al (2 at 3.00 and 2 at 3.01 Å) and 2 Hf at 3.31 Å", "Ni": "4 Al at 2.44 Å, 2 Ga at 2.46 Å and 3 Hf (2 at 2.84 and 1 at 2.87 Å)", "Ru": "2 Al at 2.69 and 2.72 Å, 6 Hf (4 at 2.73 and 2 at 2.75 Å) and 1 Ga at 2.74 Å", "Ga": "2 Ni at 2.46 Å (85° apart), 2 Ru at 2.74 Å and 6 Hf (2 at 2.95 and 4 at 2.98 Å)", "Al": "2 Ni at 2.44 Å (85° apart), 2 Ru at 2.69 and 2.72 Å and 6 Hf (4 at 3.00 and 2 at 3.01 Å)"}, "shortest_distances_of_other_pairs_Å": {"Al–Al": 3.09, "Ga–Al": 3.13, "Ni–Ni": 3.31, "Ru–Ru": 3.31, "Ga–Ga": 3.31}, "lowest_mixture_of_other_formulas": [{"formula": "Hf5Ru6Al", "space_group": "Immm", "share_of_atoms": 0.369, "formation_energy_eV_per_atom": -0.861, "structure_is_from": "Alexandria"}, {"formula": "HfGa", "space_group": "I4_1/amd", "share_of_atoms": 0.222, "formation_energy_eV_per_atom": -0.604, "structure_is_by_analogy": true}, {"formula": "NiRuAl2", "space_group": "P4/mmm", "share_of_atoms": 0.151, "formation_energy_eV_per_atom": -0.778, "structure_is_from": "OQMD"}, {"formula": "Hf6Ni7Al16", "space_group": "Fm-3m", "share_of_atoms": 0.137, "formation_energy_eV_per_atom": -0.652, "structure_is_by_analogy": true}, {"formula": "HfNiAl", "space_group": "P-62m", "share_of_atoms": 0.121, "formation_energy_eV_per_atom": -0.674, "structure_is_from": "the Materials Project"}], "energy_above_that_mixture_meV_per_atom": 60}, "notes_on_the_results": {"notes": ["The formation energy is relative to hcp Hf, ferromagnetic fcc Ni, hcp Ru, α-Ga and fcc Al.", "The HfGa in the mixture lies 29 meV per atom below a measured form, which is in space group Pbcm (COD 1522450).", "No lower state came from starting with parallel spins."]}, "run_times": {"relaxation_and_ground_state": ["The learned potential PET-OMat, first guess at the structure, which DFT may not use (9 atoms): 8 s on 4 vCPUs (Intel Xeon).", "r²SCAN single point, 5 runs (9 atoms): from 14 s (210 k-points, light settings) to 33 s (600 k-points) on 4 vCPUs (AMD EPYC), summing to 1.9 min.", "r²SCAN relaxation (9 atoms, 256 k-points, 5 steps): 13 s on 16 vCPUs (AMD EPYC).", "r²SCAN single point with band energies (9 atoms, 288 k-points, bands at 256 k-points): 15 s on 16 vCPUs (AMD EPYC).", "r²SCAN single point with density of states (9 atoms, 144 k-points, 1,152-point k-mesh for the density of states): 15 s on 16 vCPUs (AMD EPYC).", "r²SCAN+SOC single point with density of states (9 atoms, 144 k-points, 1,152-point k-mesh for the density of states): 42 s on 16 vCPUs (AMD EPYC).", "Together these used 31 vCPU-minutes."]}}